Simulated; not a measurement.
{"formula": "YMoB4", "space_group": "Pbam", "property": "band gap", "method": {"name": "HSE06, without phonons or spin–orbit coupling, but for the values that name the coupling", "program": "dft"}, "notes": ["HSE06's band edges were sought on its k-mesh, at points where the ground state's bands lie at or near their edges, and where its own levels pointed to a narrower gap. So a place that symmetry doesn't fix is usually taken from those bands, and is only rough.", "Coordinates of k are in the reciprocal axes of the conventional cell."], "structure": {"cell": {"a": 6.024, "b": 11.638, "c": 3.623}, "sites": [["Y", "4g", 0.1272, 0.1496, 0], ["Mo", "4g", 0.1285, 0.417, 0], ["B", "4h", 0.024, 0.6932, 0.5], ["B", "4h", 0.1138, 0.5473, 0.5], ["B", "4h", 0.1339, 0.9681, 0.5], ["B", "4h", 0.214, 0.8142, 0.5]], "relaxed_in": "r²SCAN", "starting_structure": "a measured one from the Crystallography Open Database"}, "values": {"band_gap_eV": 0.52, "gap_type": "indirect", "valence_top_at": "near k = (0.27, 0, 0)", "conduction_bottom_at": "near k = (0.39, 0, 0.1)", "least_direct_gap_eV": 0.64, "least_direct_gap_at": "near k = (0.3, 0, 0)", "band_gap_with_spin_orbit_eV": 0.52}, "measured": ["Measured: band gap 0.28 eV (resistivity vs temperature)."], "ground_state": {"method": "r²SCAN", "program": "dft", "energy_above_hull_meV_per_atom": 0, "band_gap_eV": 0.32, "magnetic_order": "none"}, "notes_on_the_results": {"notes": ["At their nearest, the two edges' k-points lie 0.21 Å⁻¹ apart.", "Spin–orbit coupling doesn't change the gap in r²SCAN on this structure, and so is taken not to change HSE06's."], "on_the_method": {"known_error": "In our tests on 27 semiconductors to which it gave under 1 eV, HSE06 missed the measured gap by 0.2 eV on average."}}, "run_times": {"this_property": ["HSE06 single point with band energies (24 atoms, 64 k-points, bands at 6 k-points): 1.8 min on 16 vCPUs (AMD EPYC).", "r²SCAN+SOC single point with band energies (24 atoms, 64 k-points, with a search for the band edges): 5.6 min on 16 vCPUs (AMD EPYC).", "Together these used 2.0 vCPU-hours.", "Of these, the runs added for a study of the band edges with spin–orbit coupling used 90 vCPU-minutes."]}}